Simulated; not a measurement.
{"formula": "HgMnSbI6", "space_group": "P312", "property": "magnetic ground state among collinear orders", "method": {"name": "r²SCAN+U+rVV10 (U = 1.7 eV on Mn)", "program": "dft", "known_error": "On oxides and halides with a U in our tests, it told rightly whether a magnet has a net moment or is an antiferromagnet in 158 of 184, missed measured ordered moments by 0.3 μB on average, and gave an order to 10 of 11 that really have none. Its competing phases and elements may have used any of our builds. Put on one zero, their energies agreed within 0.13 meV per atom in nine of ten, but about one magnetic run in fifty ended in another state."}, "notes": ["The moments are spins alone, and a site's is that within a sphere whose radius is about 0.4 of its atom's shortest bond.", "The values with spin–orbit coupling rest on a further run, with no atom moved and the spins started along c. All the others leave it out.", "Moments that are too large can reverse the polarisation's sign, as they do in iron."], "caution": "Some of these results are doubtful; see the notes after them.", "values": {"magnetic_order": "ferromagnetic", "kind_of_order_is_decided_in_this_method": true, "net_moment_μB_per_formula_unit": 4.27, "magnetisation_T": 0.14, "site_moments_μB": {"Hg": -0.22, "Mn": 4.58}, "spin_polarisation_at_fermi_level_percent": -38, "with_spin_orbit": {"sizes_of_spin_moments_μB": {"Hg": 0.22, "Mn": 4.58}, "net_spin_moment_μB_per_formula_unit": 4.29}, "without_it_on_the_same_k_points": {"sizes_of_spin_moments_μB": {"Hg": 0.24, "Mn": 4.58}, "net_spin_moment_μB_per_formula_unit": 4.23}, "list_of_orders": [{"order": "parallel spins", "energy_meV_per_magnetic_atom": 0}, {"order": "spins opposed in none of the Mn–Mn pairs at 7.14 Å and 2/3 at 7.46 Å", "energy_meV_per_magnetic_atom": 15.3}, {"order": "spins opposed in all of the Mn–Mn pairs at 7.14 Å and 2/3 at 7.46 Å", "energy_meV_per_magnetic_atom": 17.1}, {"order": "spins opposed in half of the Mn–Mn pairs at 7.14 Å and none at 7.46 Å", "energy_meV_per_magnetic_atom": 17.3}]}, "structure": {"cell": {"a": 7.456, "c": 7.137}, "sites": [["Hg", "1a", 0, 0, 0], ["Mn", "1d", "1/3", "2/3", 0.5], ["Sb", "1f", "2/3", "1/3", 0.5], ["I", "6l", 0.0111, 0.3571, 0.74]], "relaxed_in": "r²SCAN+U+rVV10 (U = 1.7 eV on Mn)", "starting_structure": "a calculated one from the Alexandria database"}, "ground_state": {"method": "r²SCAN+U+rVV10", "program": "dft", "energy_above_hull_meV_per_atom": 102}, "notes_on_the_results": {"notes": ["By their coarse meshes of k-points, the list's energies can be several meV off.", "The polarisation is averaged over about 0.1 eV, and is negative since it favours the minority spin.", "This is the lowest state found from seven collinear starts. The list's distances and energies, per Mn, are from rougher runs with fewer k-points, on the structure relaxed from parallel spins. With the two compared states relaxed and with the full k-points, the best other state lies 18.5 meV per Mn higher. The list leaves out further states, from +27 up.", "The electrons with a U may settle in several states, and this is the lowest that a search found in this cell.", "It isn't a half-metal: the minority spin has a gap of 1.30 eV, but the Fermi level lies 0.16 eV below it.", "The crystal comes out as a metal with its U, which suits insulators: a U favours moments, and an order of charges or orbitals that would open a gap can be missed."]}}